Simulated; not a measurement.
{"formula": "CsSnI3", "space_group": "Pnma", "property": "relaxed structure and ground state", "method": {"name": "rVV10", "program": "VASP 6.6.1", "in_general": "The crystal is relaxed with density functional theory in VASP, a plane-wave PAW code, using rVV10, a nonlocal van der Waals functional, with spin. DFT starts from a learned potential's guess (PET-MAD or PET-OMat) where that lies near the starting structure, and from the starting structure too where the guess goes far. A few collinear magnetic orders are tried wherever a moment survives, and the relaxation keeps the starting symmetry unless such an order lowers it. All this is at 0 K, for perfectly ordered crystals, without zero-point energy, spin–orbit coupling or a Hubbard U. VASP gives the energies, forces and stresses, and our own optimiser moves the atoms and the cell, with the stress corrected for the finite cutoff.", "caveats": ["Spin–orbit coupling, which is left out, may narrow this gap. In our tests on 207 iodides, pooled over methods from PBE and r²SCAN to hybrids and G₀W₀, it took 0.2 eV off the gap in the median, and up to 0.5.", "Two forms have this group. This is the yellow one, and the black perovskite is calculated apart."]}, "values": {"volume_Å3_per_atom": 44.12, "density_g_per_cm3": 4.76, "formation_energy_eV_per_atom": -0.998, "band_gap_eV": 1.94, "least_direct_gap_eV": 2.0, "magnetic_order": "none"}, "structure": {"cell": {"a": 10.447, "b": 4.77, "c": 17.707}, "sites": [["Cs", "4c", 0.0849, 0.25, 0.1707], ["Sn", "4c", 0.3408, 0.25, 0.9381], ["I", "4c", 0.1999, 0.25, 0.7867], ["I", "4c", 0.3395, 0.25, 0.5011], ["I", "4c", 0.4659, 0.25, 0.117]], "relaxed_in": "rVV10", "starting_structure": "a measured one from the Crystallography Open Database", "before_relaxation": {"space_group": "Pnma", "cell": {"a": 10.349, "b": 4.763, "c": 17.684}, "sites": [["Cs", "4c", 0.0862, 0.25, 0.1696], ["Sn", "4c", 0.343, 0.25, 0.937], ["I", "4c", 0.204, 0.25, 0.7913], ["I", "4c", 0.3334, 0.25, 0.4993], ["I", "4c", 0.4694, 0.25, 0.1182]]}}, "measured": ["Measured at 300 K: a = 10.349 Å, b = 4.763 Å and c = 17.684 Å (Chung et al., Journal of the American Chemical Society, 2012; COD 4117956). The relaxed volume is 1.2% larger. In the measured cell, the relaxed fractional coordinates put every atom within 0.10 Å of its measured place."], "notes_on_the_results": {"notes": ["Relaxed CsSnI₃: space group Pnma, 20 atoms in the primitive cell, 44.12 Å³ per atom, 4.76 g/cm³", "Neighbours: Cs has 9 I at 3.87 to 4.09 Å. Sn has 6 I at 3.06 to 3.43 Å [SnI₆ octahedron, uneven bonds, angles 84 to 95°]. I1 has 1 Sn at 3.06 Å and 4 Cs (2 at 3.87 and 2 at 3.89 Å). I2 has 2 Sn at 3.24 Å (95° apart) and 3 Cs (2 at 3.92 and 1 at 3.98 Å). I3 has 3 Sn (2 at 3.27 and 1 at 3.43 Å) and 2 Cs at 3.96 and 4.09 Å.", "Formation energy: −0.998 eV per atom, from bcc Cs (space group Im-3m), grey Sn (space group Fd-3m) and solid I₂ (space group Cmce).", "Magnetism: no moments survive from a start with parallel spins.", "Band gap (rVV10): 1.94 eV, indirect, from a point near k = (0, 0.17, 0) to a point near k = (0.45, 0, 0). The least direct gap is 2.00 eV, at a point near k = (0.4, 0, 0). Spin–orbit coupling, which is left out, may narrow this gap. In our tests on 207 iodides, pooled over methods from PBE and r²SCAN to hybrids and G₀W₀, it took 0.2 eV off the gap in the median, and up to 0.5. Here k is in the reciprocal axes of the conventional cell."]}, "run_times": {"this_calculation": ["VASP, rVV10 single point (20 atoms, 6 k-points, spin-polarised, light settings): 95 s on 32 vCPUs (Intel Xeon).", "The learned potential PET-OMat, finite-difference Hessian to precondition DFT's relaxation, 2 runs (20 atoms): 9 to 11 s each on 4 vCPUs (Intel Xeon).", "VASP, rVV10 relaxation, 2 runs (20 atoms): 7.6 min (6 k-points, 6 steps) and 9.8 min (30 k-points, 3 steps) on 32 vCPUs (AMD EPYC).", "VASP, rVV10 single point with band energies (20 atoms, 12 k-points, bands at 65 k-points): 6.5 min on 32 vCPUs (AMD EPYC).", "Together these used 14 vCPU-hours."]}}